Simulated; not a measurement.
{"formula": "MgTe", "space_group": "P6_3mc", "property": "relaxed structure and ground state", "method": {"name": "SCAN", "program": "VASP 6.6.1", "in_general": "The crystal is relaxed with density functional theory in VASP, a plane-wave PAW code, using SCAN, a meta-GGA functional, with spin. DFT starts from a learned potential's guess (PET-MAD or PET-OMat) where that lies near the starting structure, and from the starting structure too where the guess goes far. A few collinear magnetic orders are tried wherever a moment survives, and the relaxation keeps the starting symmetry unless such an order lowers it. All this is at 0 K, for perfectly ordered crystals, without zero-point energy, spin–orbit coupling, a Hubbard U or long-range dispersion forces. VASP gives the energies, forces and stresses, and our own optimiser moves the atoms and the cell, with the stress corrected for the finite cutoff.", "caveats": ["Spin–orbit coupling, which is left out, may narrow this gap. In our tests on 257 tellurides, pooled over methods from PBE and r²SCAN to hybrids and G₀W₀, it took 0.2 eV off the gap in the median, and up to 0.6."]}, "structure": {"cell": {"a": 4.575, "c": 7.424}, "sites": [["Mg", "2b", "1/3", "2/3", 0], ["Te", "2b", "1/3", "2/3", 0.3769]], "relaxed_in": "SCAN", "starting_structure": "a measured one from the Crystallography Open Database", "before_relaxation": {"space_group": "P6_3mc", "cell": {"a": 4.54, "c": 7.395}, "sites": [["Mg", "2b", "1/3", "2/3", 0], ["Te", "2b", "1/3", "2/3", 0.37]]}}, "values": {"volume_Å3_per_atom": 33.64, "density_g_per_cm3": 3.75, "formation_energy_eV_per_atom": -0.991, "band_gap_eV": 3.06, "least_direct_gap_eV": 3.06, "magnetic_order": "none"}, "measured": ["Measured at an unlisted temperature: a = 4.540 Å and c = 7.395 Å (Klemm and Wahl, Zeitschrift für anorganische und allgemeine Chemie 266, 289, 1951; COD 1538744). The relaxed volume is 1.9% larger. In the measured cell, the relaxed fractional coordinates put every atom within 0.03 Å of its measured place."], "notes_on_the_results": {"notes": ["Relaxed MgTe: space group P6_3mc, 4 atoms in the primitive cell, 33.64 Å³ per atom, 3.75 g/cm³", "Neighbours: Mg has 4 Te (3 at 2.79 and 1 at 2.80 Å) [MgTe₄ tetrahedron]. Te has 4 Mg (3 at 2.79 and 1 at 2.80 Å).", "Formation energy: −0.991 eV per atom, from hcp Mg (space group P6_3/mmc) and trigonal Te (space group P3_121).", "Magnetism: no moments survive from a start with parallel spins.", "Band gap (SCAN): 3.06 eV, direct, at Γ. Spin–orbit coupling, which is left out, may narrow this gap. In our tests on 257 tellurides, pooled over methods from PBE and r²SCAN to hybrids and G₀W₀, it took 0.2 eV off the gap in the median, and up to 0.6."]}, "run_times": {"this_calculation": ["VASP, SCAN single point, 2 runs (4 atoms): 21 s (48 k-points, spin-polarised, light settings) and 30 s (196 k-points) on 4 vCPUs (Intel Xeon).", "The learned potential PET-OMat, finite-difference Hessian to precondition DFT's relaxation (4 atoms): 13 s on 4 vCPUs (Intel Xeon).", "VASP, SCAN relaxation (4 atoms, 48 k-points, 3 steps): 64 s on 4 vCPUs (Intel Xeon).", "VASP, SCAN single point with band energies (4 atoms, 75 k-points, bands at 63 k-points): 77 s on 4 vCPUs (Intel Xeon).", "Together these used 14 vCPU-minutes."]}}